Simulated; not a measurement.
{"formula": "AgCuVO4", "space_group": "I-4", "property": "lattice thermal conductivity", "of": {"temperature_K": 600}, "method": {"name": "the phonons' Boltzmann equation with three-phonon, four-phonon and isotope scattering but none by spins, and wave-like tunnelling between branches, on forces from r²SCAN", "program": "The DFT code, phono3py 4.13 and FourPhonon 1.3, with our own scripts for the force constants", "known_error": "In our tests near 300 K, some in PBEsol, crystals that were too anharmonic for this method or had imaginary modes came out at 0.3 to 4 times the measured value."}, "notes": ["Ag and Cu are ordered here on sites with like surroundings, over which a real sample may mix them at random. The conductivity is the ordered model's. Scattering by disorder is left out, so the disordered alloy's may be several times lower, above all where it mixes unlike masses.", "The forces are those of the antiferromagnetic state that was calculated, at 0 K. Heat that the spins carry is left out, and so is their scattering of phonons. That scattering would lower the lattice's part, above all where the spins are disordered. In our test at 300 K, MnF₂, MnO and MnTe, and NiO and Fe₂O₃ with a U, came out at 0.7 to 1.4 times their measured conductivities, but Cr₂O₃ at 3.4 times.", "Wavevectors q are in the reciprocal axes of the conventional cell.", "The remaining notes are on the crystal's structure and ground state.", "r²SCAN binds monovalent Cu in oxides too weakly against divalent Cu and the metal, by about 0.1 eV for each Cu atom in our test against measurement. So it makes Cu₂O unstable against CuO and Cu, though the real one is stable.", "r²SCAN can choose the wrong magnetic order, or give one to a crystal that really has none."], "caution": "Some of these results are doubtful; see the notes after them.", "structure": {"cell": {"a": 5.585, "c": 6.172}, "sites": [["Ag", "2a", 0, 0, 0], ["Cu", "2b", 0, 0, 0.5], ["V", "2c", 0, 0.5, 0.25], ["O", "8g", 0.1474, 0.2943, 0.41]], "relaxed_in": "r²SCAN", "starting_structure": "a calculated one from the Alexandria database"}, "values": {"conductivity_W_per_m_K": null}, "ground_state": {"method": "r²SCAN", "program": "dft", "energy_above_hull_meV_per_atom": 59, "magnetic_order": "antiferromagnetic"}, "notes_on_the_results": {"notes": ["The conductivity isn't settled, since at 600 K the calculated widths of its phonons are on average 10.1% of their frequencies, and we trust this perturbation theory only up to 8%. Without four-phonon scattering, whose calculated rates are unsure once they are so high, the mean width would be 6.5%. The fitted force constants give no imaginary phonon.", "The solution itself came to 1.09 W/(m K), as a mean over directions. That and the figures below may be far off, and count as no values. In our tests, crystals that were too anharmonic mostly came out at 0.4 to 0.9 times their measured conductivities, but CuI at 4 times. The force constants were fitted to the forces in 100 randomly displaced supercells, with Born charges found by perturbation theory with PBEsol+U, on the crystal as relaxed in that, with a U of 7 eV on Cu and 2.4 eV on V.", "By direction, the solution came to 1.35 W/(m K) in the plane of a and b, and 0.56 along c.", "The heat capacity is 2.79 MJ/(m³ K). In displacements as large as classical thermal motion's, the cubic forces are 25% of the harmonic ones. The strongest bonds set that figure, which says little of a loosely held atom. Over all the modes, most of which carry little heat, the phonons' widths are on average 10.1% of their frequencies, and would be 6.5% without four-phonon scattering. Four-phonon collisions make 34% of the scattering of those that carry the heat.", "Half of the heat is carried by phonons below 60 cm⁻¹, and nine tenths below 240, in a spectrum that reaches 817 and whose widest gap runs from 484 to 739. Half is carried by free paths of over 2.1 nm, in modes that hold 1.9% of the heat capacity. Half is carried by phonons that are faster than 1.8 km/s, and half by those that live longer than 0.98 ps. These medians follow whichever modes still carry the heat, so more scattering can raise them. Those figures are of the mean over directions. In the worst one, half of the heat is carried by modes that hold 0.21% of the heat capacity, and the carriers' velocities have a median component that way of 1.2 km/s, and their lifetimes a median of 3.6 ps. In the best, those are 1.6%, 1.6 km/s and 0.90 ps.", "By frequency, in steps of 50 cm⁻¹ from zero, the shares of the heat are 46, 21, 9, 7, 9, 2 and 2%, with 5% above 350. By branch, counted from the lowest at each wavevector, the first 6 carry 17, 24, 14, 10, 4 and 5%, and the other 15 together 25%.", "These are the 8 modes with the largest shares of the heat on this mesh of 1,458 wavevectors, each with its number of equivalent wavevectors, its frequency, speed and lifetime, and their joint share: branch 1 at q = (1/9, 0, 0), ×4, 11 cm⁻¹, 1.8 km/s, 27 ps, 3.1%; branch 2 at q = (1/9, 0, 1/9), ×8, 19 cm⁻¹, 2.3 km/s, 10 ps, 3.0%; branch 2 at q = (1/9, 0, 0), ×4, 16 cm⁻¹, 2.4 km/s, 14 ps, 2.7%; branch 3 at q = (1/9, 0, 0), ×4, 37 cm⁻¹, 5.3 km/s, 2.7 ps, 2.6%; branch 3 at q = (1/9, 0, 1/9), ×8, 40 cm⁻¹, 4.9 km/s, 1.6 ps, 2.2%; branch 1 at q = (0, 0, 1/9), ×2, 6 cm⁻¹, 1.2 km/s, 94 ps, 2.1%; branch 2 at q = (0, 0, 1/9), ×2, 6 cm⁻¹, 1.2 km/s, 94 ps, 2.1%; branch 2 at q = (1/9, 1/9, 0), ×4, 27 cm⁻¹, 2.6 km/s, 7.2 ps, 1.4%. The modes nearest Γ also stand for the longer waves that the mesh misses, so their shares, and those of the lowest frequencies, depend on the mesh. The four-phonon rates are sampled at random, so the lifetime and share of a mode that is scattered mostly that way can be far off.", "It would be 37% higher without four-phonon scattering, the same with one isotope of each element, and the same by relaxation times. Tunnelling between modes gives 39% of it, or 0.43 W/(m K), which is left out of the shares of the heat above. Our own correction for the longest sound waves, which phono3py's mesh samples poorly, gives 6% of the conductivity. In grains of 100 nm, whose walls scatter every phonon, it is 1.03 W/(m K), or 94% as much. That includes 0.43 W/(m K) of tunnelling, which was calculated again with the walls' scattering added to the modes' widths. Of the heat in those grains, tunnelling aside, half is carried below 73 cm⁻¹ and nine tenths below 246, and the lowest three branches carry 51%. With tunnelling, the conductivity within such a grain is 1.29 W/(m K) along a, 1.29 along b and 0.49 along c. Tunnelling isn't calculated again for the mean values without four-phonon scattering and with one isotope of each element, but is held at 0.43 W/(m K).", "By the fitted force constants, the lowest optical mode at Γ is 63 cm⁻¹, moving the atoms mostly along c, with 60% of its kinetic energy on Ag and 27% on Cu; and the lowest mode of the waves that double the cell, at q = (1/2, 0, 1/2), is 44 cm⁻¹, moving the atoms mostly along c, with 68% of its kinetic energy on Ag, 13% on O and 11% on V. A mode can be low because its atoms are heavy, so these shares needn't show which atom is held most loosely.", "At 600 K its phonons are strongly damped. Heat then also shifts their frequencies, which is left out, and can change the value by a third or more.", "A separate calculation of its harmonic spectrum, by frozen waves, found no imaginary mode at its own wavevectors.", "The remaining notes are on the crystal's structure and ground state.", "Another structure of this formula, one from the Materials Project in space group Pnma, lies 47 meV per atom below the crystal.", "Without a U, the gap in r²SCAN of a compound with moments on an open d shell can be several times too narrow."]}, "run_times": {"this_property": ["Drawing of randomly displaced supercells: 2 s on 4 vCPUs (AMD EPYC).", "r²SCAN single point, 104 runs (spin-polarised): from 8 s (42 atoms, 2×2×2 k-mesh) to 2.5 min (70 atoms, 12 k-points) on 16 vCPUs, summing to 62 min.", "PBEsol+U single point, 6 runs (14 atoms, spin-polarised): from 11 s (36 k-points, light settings) to 65 s (256 k-points) on 4 vCPUs (Intel Xeon), summing to 3.0 min.", "PBEsol+U search for the lowest filling of the orbitals, 2 runs (14 atoms, 3×3×3 k-mesh, spin-polarised, light settings): 10 to 35 s each on 4 vCPUs (Intel Xeon).", "PBEsol+U relaxation (14 atoms, 96 k-points, spin-polarised, 6 steps): 28 s on 16 vCPUs (Intel Xeon).", "PBEsol+U single point with band energies, 2 runs (14 atoms, 200 k-points, spin-polarised): 20 s (bands at 30 k-points) and 38 s (bands at 112 k-points) on 16 vCPUs (Intel Xeon).", "PBEsol+U single point with band energies (14 atoms, 200 k-points, bands at 19 k-points, spin-polarised): 43 s on 4 vCPUs (Intel Xeon).", "PBEsol+U DFPT permittivity and Born charges with their ground state (14 atoms, 200 k-points, further k-points of its own for the field's response, spin-polarised): 58 s on 16 vCPUs (AMD EPYC).", "phono3py and FourPhonon, phonon Boltzmann transport with three-phonon scattering and randomly sampled four-phonon processes, after a fit of force constants to given forces (7 atoms, 1,458 three-phonon q-points): 4.5 min on 16 vCPUs (AMD EPYC).", "Together these used 19 vCPU-hours."]}}